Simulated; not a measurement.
{"series": "The Al adatom on Zr4Al3 (space group P6/mmm)", "what_changes": "the face", "about": "These values are gathered from the members' own records, and the series may have further members that aren't given here. A pair of members is compared in the methods that have both. The methods disagree on it if two put it in opposite orders, each by more than any stated margin, and it's otherwise too close to tell if one is within that margin. Signs are counted likewise. A percentage is null where the mean size is within the margin. Agreement between methods doesn't show that they're right.", "quantities": [{"quantity": "its migration barrier in the easiest direction, in eV", "methods_and_checks": ["Plane-wave DFT, on the structures of each member's meta-GGA, which began from a learned potential's search. PBEsol and RPBE are single points. A migration barrier is the highest saddle of the lowest route found on which the defect advances without end, over the lowest form that has the same atoms, which needn't lie on that route. The faces are bare and relaxed, and are ideal cuts unless a note says otherwise. A plane's energy here is the mean of an ideal cut's two sides, so a single face of another plane can be lower. This method missed its lab check. The main method differed from 11 measured barriers of a metal's own adatom, on faces of Al, Cu, Ir, Rh and W, by 22% on average (9 too high), and gave no value for 1 more. Our limit for passing is 20%. Vacancies, formation energies and compounds' faces are unchecked."], "members": [{"member": "(0001)"}, {"member": "(10-10)"}, {"member": "(10-11)"}]}, {"quantity": "its activation energy in the easiest direction, with its effective formation from the bulk at the exact composition, in eV", "methods_and_checks": ["Plane-wave DFT, on the structures of each member's meta-GGA, which began from a learned potential's search. PBEsol and RPBE are single points. A migration barrier is the highest saddle of the lowest route found on which the defect advances without end, over the lowest form that has the same atoms, which needn't lie on that route. The faces are bare and relaxed, and are ideal cuts unless a note says otherwise. A plane's energy here is the mean of an ideal cut's two sides, so a single face of another plane can be lower. This method missed its lab check. The main method differed from 11 measured barriers of a metal's own adatom, on faces of Al, Cu, Ir, Rh and W, by 22% on average (9 too high), and gave no value for 1 more. Our limit for passing is 20%. Vacancies, formation energies and compounds' faces are unchecked."], "members": [{"member": "(0001)"}, {"member": "(10-10)"}, {"member": "(10-11)"}]}]}